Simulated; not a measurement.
{"formula": "LiTi3Cl8", "space_group": "Cm", "property": "relaxed structure and formation energy", "method": {"name": "r²SCAN+U+rVV10 (U = 1.4 eV on Ti)", "program": "dft", "known_error": "On oxides and halides with a U in our tests, it missed measured formation enthalpies by 0.03 eV per atom and volumes by 2% on average. Its competing phases and elements may have used any of our builds. Put on one zero, their energies agreed within 0.13 meV per atom in nine of ten, but about one magnetic run in fifty ended in another state."}, "notes": ["A learned potential took the relaxation's first steps, and DFT finished it. No distortion of lower symmetry was looked for, except any that an order of spins or orbitals brings, so the crystal may be unstable against one.", "The hull is built from a list of measured and predicted phases of these elements, in the same method. Most of those were relaxed by a learned potential and then loosely by DFT, which in a few left the potential's cell as it was.", "The energies of the metals with a U, and of O₂, F₂ and Cl₂, each have a shift that is fitted to measured formation enthalpies.", "A label such as Ti1 counts that element's sites, in the structure's order.", "The formation energy is relative to bcc Li, Ti's fitted energy and Cl₂'s fitted energy.", "Our list of phases has no other structure of this formula, so none was compared.", "Its gap is called direct or indirect in the zone of the magnetic cell, which is twice as large as the crystal's primitive cell and folds its bands.", "In our tests on five chlorides and bromides, the gap in r²SCAN with a U was up to 1.5 eV too narrow.", "r²SCAN+U+rVV10 can choose the wrong magnetic order, or give one to a crystal that really has none."], "caution": "Some of these results are doubtful; see the notes after them.", "structure": {"cell": {"a": 12.676, "b": 7.135, "c": 7.208, "beta": 125.58}, "sites": [["Li", "2a", 0, 0, 0], ["Ti", "2a", 0.5081, 0, 0.0036], ["Ti", "4b", 0.2572, 0.2392, 0.0063], ["Cl", "2a", 0.2574, 0, 0.2512], ["Cl", "2a", 0.2561, 0, 0.753], ["Cl", "2a", 0.7582, 0, 0.2476], ["Cl", "2a", 0.7549, 0, 0.7714], ["Cl", "4b", 0.0168, 0.2441, 0.7719], ["Cl", "4b", 0.4971, 0.25, 0.2383]], "relaxed_in": "r²SCAN+U+rVV10 (U = 1.4 eV on Ti)", "before_relaxation": {"source": "a guess, made by putting other elements into another crystal's structure, and relaxing or resizing it with learned potentials", "space_group": "Cm", "cell": {"a": 11.914, "b": 6.89, "c": 7.427, "beta": 120.62}, "sites": [["Li", "2a", 0, 0, 0], ["Ti", "2a", 0.4757, 0, 0.0033], ["Ti", "4b", 0.2632, 0.2127, 0.0034], ["Cl", "2a", 0.2445, 0, 0.2394], ["Cl", "2a", 0.2496, 0, 0.7375], ["Cl", "2a", 0.7319, 0, 0.2062], ["Cl", "2a", 0.7665, 0, 0.7964], ["Cl", "4b", 0.0192, 0.2528, 0.7964], ["Cl", "4b", 0.4914, 0.2466, 0.2395]]}}, "values": {"formation_energy_eV_per_atom": -1.924, "energy_above_hull_meV_per_atom": 5, "band_gap_eV": 0.22, "gap_is_direct": true, "least_direct_gap_eV": 0.22, "density_g_per_cm3": 2.72, "volume_Å3_per_atom": 22.09, "magnetic_order": "antiferromagnetic", "kind_of_order_is_decided_in_this_method": false, "net_moment_μB_per_formula_unit": 0.0, "dimensions_of_bonding": 2, "is_polar": true, "nearest_neighbours_Å": {"Ti–Cl": 2.45, "Li–Cl": 2.49}, "neighbours": {"Li": "6 Cl (4 at 2.49, 1 at 2.53 and 1 at 2.66 Å) [LiCl₆ octahedron, angles 85 to 97°]", "Ti1": "6 Cl (4 at 2.52, 1 at 2.58 and 1 at 2.60 Å) [TiCl₆ octahedron, angles 87 to 94°]", "Ti2": "6 Cl at 2.45 to 2.54 Å [TiCl₆ octahedron, angles 85 to 93°]", "Cl1, Cl4, Cl5 and Cl6": "2 Ti at 2.45 to 2.52 Å and 1 Li at 2.49 to 2.66 Å", "Cl2": "3 Ti (2 at 2.49 and 1 at 2.60 Å)", "Cl3": "3 Ti (2 at 2.54 and 1 at 2.58 Å)"}, "shortest_distances_of_other_pairs_Å": {"Ti–Ti": 3.41, "Li–Ti": 3.57}, "lowest_mixture_of_other_formulas": [{"formula": "LiTi2Cl6", "space_group": "C2/m", "share_of_atoms": 0.75, "formation_energy_eV_per_atom": -1.945, "structure_is_from": "Alexandria"}, {"formula": "TiCl2", "space_group": "P-3m1", "share_of_atoms": 0.25, "formation_energy_eV_per_atom": -1.881, "structure_is_from": "the Materials Project"}], "energy_above_that_mixture_meV_per_atom": 5}, "notes_on_the_results": {"notes": ["The crystal's relaxation moved far from the starting structure.", "Through its 6 Cl, Li shares edges with 6 Ti. Through its 6 Cl, each Ti shares edges with 2 Li and 4 Ti.", "The strongest bonds, judged by their lengths, form layers, and the shortest contact between those is Cl–Cl at 3.63 Å.", "The magnetic order is undecided, since the lowest states are too close to rank with confidence.", "Occupations of the d shells' natural orbitals, out of 1 for each spin, with U = 1.4 eV on Ti: Ti1, majority 0.97, 0.96, 0.16, 0.13, 0.05 and minority 0.14, 0.12, 0.05, 0.04 × 2; Ti2, majority 0.99, 0.55, 0.20, 0.18, 0.07 and minority 0.18, 0.17, 0.07, 0.06, 0.05.", "The electrons with a U may settle in several states, and this is the lowest that a search found in this cell."]}, "run_times": {"relaxation_and_ground_state": ["The learned potential PET-MAD, first guess at the structure, which DFT may not use (12 atoms): 14 s on 4 vCPUs (AMD EPYC).", "r²SCAN+U+rVV10 single point (12 atoms, 48 k-points, spin-polarised): 97 s on 4 vCPUs (AMD EPYC).", "r²SCAN+U+rVV10 single point (12 atoms, 48 k-points, spin-polarised, light settings): 81 s on 16 vCPUs (AMD EPYC).", "r²SCAN+U+rVV10 search for the lowest filling of the orbitals, 2 runs (spin-polarised, light settings): 1.9 min (12 atoms, 16 k-points) and 2.8 min (24 atoms, 4 k-points) on 4 vCPUs (AMD EPYC).", "r²SCAN+U+rVV10 single point, 6 runs (12 atoms, 48 k-points): from 24 s (light settings) to 64 s (spin-polarised, light settings) on 4 vCPUs, summing to 5.0 min.", "r²SCAN+U+rVV10 single point, 20 runs (spin-polarised): from 7 s to 38 s (both of those: 12 atoms, 72 k-points, light settings) on 16 vCPUs, summing to 5.7 min.", "r²SCAN+U+rVV10 relaxation, 11 runs (spin-polarised): from 17 s (12 atoms, 144 k-points, 2 steps) to 2.9 min (12 atoms, 144 k-points, 9 steps) on 16 vCPUs, summing to 14 min.", "r²SCAN+U+rVV10 single point with band energies, 2 runs (24 atoms, 108 k-points, spin-polarised): 68 s (bands at 53 k-points) and 83 s (bands at 99 k-points) on 16 vCPUs.", "Together these used 7.0 vCPU-hours."]}}